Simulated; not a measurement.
{"formula": "Na2H2Se", "space_group": "C2/c", "property": "electric field gradients and quadrupole couplings", "method": {"name": "r²SCAN", "program": "dft", "known_error": "In our tests on 74 crystals, 83 quadrupole couplings of various elements lay typically 10% from the measured ones, and within 25% four times in five, though small ones can be far off."}, "notes": ["The gradients are for atoms at rest. Vzz is the tensor's principal value of largest size. A coupling is the size of eQVzz/h, for the isotope's tabulated quadrupole moment Q (Stone, IAEA, INDC(NDS)-0833, 2021).", "Our tests had no ²H.", "The remaining notes are on the crystal's structure and ground state.", "The gap in r²SCAN is typically 20 to 30% too narrow, by our tests."], "structure": {"cell": {"a": 8.546, "b": 4.845, "c": 8.452, "beta": 110.63}, "sites": [["Na", "8f", 0.1263, 0.2372, 0.1264], ["H", "8f", 0.219, 0.304, 0.4765], ["Se", "4e", 0, 0.7324, 0.25]], "relaxed_in": "r²SCAN", "starting_structure": "a calculated one from the Alexandria database"}, "values": {"sites": {"Na": {"Vzz_1e21_V_per_m2": 0.128, "asymmetry": 0.31, "Vzz_axis": "at 66° to the line to its nearest atom, an H", "isotope": "23Na", "quadrupole_coupling_size_MHz": 0.322, "highest_NQR_line_MHz": 0.164}, "H": {"Vzz_1e21_V_per_m2": 3.02, "asymmetry": 0.0, "isotope": "2H", "quadrupole_coupling_size_MHz": 0.209, "highest_NQR_line_MHz": 0.157}, "Se": {"Vzz_1e21_V_per_m2": -0.78, "asymmetry": 0.13}}}, "ground_state": {"method": "r²SCAN", "program": "dft", "energy_above_hull_meV_per_atom": 33, "magnetic_order": "none"}, "run_times": {"this_property": ["r²SCAN single point with electric field gradients (10 atoms, 240 k-points): 13 s on 4 vCPUs (Intel Xeon)."]}}